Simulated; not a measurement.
{"formula": "Sc4SnGeN", "space_group": "Cmcm", "property": "plasma frequency and Fermi velocity", "method": {"name": "r²SCAN", "program": "The DFT code and BoltzTraP2 26.3.1", "known_error": "In our tests on 28 metals, its plasma frequencies missed the measured ones by 13% in the median and were mostly too high, most of all in the magnets Fe and FeSn, at 1.7 and 2.6 times the measured."}, "notes": ["BoltzTraP2 interpolated the bands from 2380 irreducible k-points. The sums over the Fermi surface are at 300 K, without spin–orbit coupling. The plasma frequency is Drude's, unscreened. All electrons are taken to have one mean free path λ, which isn't calculated. Correlations that make electrons heavier are left out.", "These are the figures of the magnetic order that is given, and can change much with that order."], "caution": "The crystal's structure or ground state is in some doubt; see the notes after the results.", "structure": {"cell": {"a": 6.085, "b": 14.637, "c": 6.089}, "sites": [["Sc", "4c", 0, 0.0869, 0.25], ["Sc", "4c", 0, 0.4051, 0.25], ["Sc", "8d", 0.25, 0.25, 0], ["Sn", "4c", 0, 0.6035, 0.25], ["Ge", "4c", 0, 0.8886, 0.25], ["N", "4c", 0, 0.2472, 0.25]], "relaxed_in": "r²SCAN", "starting_structure": "a calculated one from the Alexandria database"}, "values": {"plasma_frequency_eV": 1.95, "rms_fermi_velocity_1e5_m_per_s": 2.0, "resistivity_times_mean_free_path_1e-16_ohm_m2": 28.4, "lowest_plasma_frequency_eV": 1.85, "highest_plasma_frequency_eV": 2.02, "resistivity_times_mean_free_path_along_best_axis_1e-16_ohm_m2": 26.7, "resistivity_times_mean_free_path_along_worst_axis_1e-16_ohm_m2": 32.4, "spin_polarisation_of_current_percent": 16}, "ground_state": {"method": "r²SCAN", "program": "dft", "energy_above_hull_meV_per_atom": 51, "magnetic_order": "ferromagnetic", "kind_of_order_is_decided_in_this_method": false}, "notes_on_the_results": {"notes": ["The plasma frequency is 2.02 eV along c, 1.97 along a and 1.85 along b, with a root mean square of 1.95.", "The resistivity times λ is 26.7 × 10⁻¹⁶ Ω m² along c, 26.8 along a and 32.4 along b, with a harmonic mean of 28.4.", "The mean plasma frequency is 1.49 eV for the majority spin and 1.26 eV for the minority spin, which add in squares. In these sums the two spins have 0.53 and 0.18 states per eV and atom, with root-mean-square velocities of 1.76 and 2.57 × 10⁵ m/s. With one relaxation time, the current's spin polarisation is 16%, in favour of the majority spin.", "The remaining notes are on the crystal's structure and ground state.", "The magnetic order is undecided, since the lowest states are too close to rank with confidence. DFT often gives a metal weak moments that the real one lacks, so this one's may not be real."]}, "run_times": {"this_property": ["r²SCAN single point with band energies, 13 runs (14 atoms, 320 k-points, spin-polarised): from 30 s (bands at 62 k-points) to 85 s (bands at 320 k-points) on 16 vCPUs, summing to 11 min.", "BoltzTraP2, band interpolation and Boltzmann transport, 5 runs (14 atoms, 18 bands): from 3 s (62 irreducible k-points) to 33 s (2,380 irreducible k-points) on 4 vCPUs (Intel Xeon), summing to 50 s.", "Together these used 3.1 vCPU-hours."]}}